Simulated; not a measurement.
{"formula": "RbMnPuS3", "space_group": "Cmcm", "property": "magnetic ground state among collinear orders", "method": {"name": "r²SCAN+rVV10", "program": "dft", "known_error": "On compounds of Ce, Yb and the actinides in our tests, it told rightly whether a magnet has a net moment or is an antiferromagnet in 29 of 41, and gave moments to 30 of 43 that have no magnetic order."}, "notes": ["The moments are spins alone, and a site's is that within a sphere whose radius is about 0.4 of its atom's shortest bond.", "A label such as S1 counts that element's sites, in the structure's order.", "The values with spin–orbit coupling rest on a further run, with no atom moved and the spins started along c. All the others leave it out. A small change in an actinide's spin doesn't show that the coupling matters little.", "A partly filled 5f shell has several states in r²SCAN, and a calculation can end in one that is up to 0.1 eV per atom above the lowest, with another gap and another ranking of the magnetic orders.", "The moments on plutonium are the spins alone, without the orbital moment, which opposes the spin and is usually as large or larger. The real moments on plutonium, and their order, may be quite different, or they may vanish. With five 5f electrons plutonium's real moment is about 1 μB at most, and with six it is zero, so a larger spin here doesn't mean a larger real moment.", "The fillings of the 5f orbitals in these states weren't compared, so some of the difference between them may not be a coupling of the spins.", "r²SCAN puts the filled 5f levels of plutonium too high and the empty ones too low, so the real gap may be much wider than r²SCAN's.", "The ground state's two gaps alone don't show whether spin–orbit coupling has inverted the bands.", "With spin–orbit coupling a gap in r²SCAN+rVV10 is usually too narrow, unless the bands are inverted, so it needn't be nearer the real one than the gap without."], "caution": "Some of these results are doubtful; see the notes after them.", "structure": {"cell": {"a": 4.129, "b": 14.333, "c": 10.73}, "sites": [["Rb", "4c", 0, 0.2598, 0.25], ["Mn", "4c", 0, 0.5373, 0.25], ["Pu", "4a", 0, 0, 0], ["S", "4c", 0, 0.9443, 0.25], ["S", "8f", 0, 0.3777, 0.562]], "relaxed_in": "r²SCAN+rVV10", "starting_structure": "a calculated one from the Alexandria database"}, "values": {"magnetic_order": "ferrimagnetic", "kind_of_order_is_decided_in_this_method": null, "net_moment_μB_per_formula_unit": 0.0, "site_moments_μB": {"Mn": 4.03, "Pu": -4.6, "S1": 0.09, "S2": 0.09}, "with_spin_orbit": {"sizes_of_spin_moments_μB": {"Mn": 4.02, "Pu": 4.41}, "net_spin_moment_μB_per_formula_unit": 0.15}, "without_it_on_the_same_k_points": {"sizes_of_spin_moments_μB": {"Mn": 4.03, "Pu": 4.6}, "net_spin_moment_μB_per_formula_unit": 0.0}, "list_of_orders": [{"order": "spins opposed in half of the Mn–Pu pairs at 3.47 Å, all of the Mn–Mn pairs at 4.13 Å, none of the Pu–Pu pairs at 5.48 Å and all of the Mn–Pu pairs at 7.16 Å", "energy_meV_per_magnetic_atom": -52}, {"order": "spins opposed in half of the Mn–Pu pairs at 3.47 Å, all of the Mn–Mn pairs at 4.13 Å, none of the Pu–Pu pairs at 5.48 Å and none of the Mn–Pu pairs at 7.16 Å", "energy_meV_per_magnetic_atom": -52}, {"order": "spins opposed in half of the Mn–Pu pairs at 3.47 Å, all of the Mn–Mn pairs at 4.13 Å, all of the Pu–Pu pairs at 5.48 Å and half of the Mn–Pu pairs at 7.16 Å", "energy_meV_per_magnetic_atom": -49}, {"order": "the ground state's order (spins opposed in all of the Mn–Pu pairs at 3.47 Å, none of the Mn–Mn pairs at 4.13 Å, none of the Pu–Pu pairs at 5.48 Å and all of the Mn–Pu pairs at 7.16 Å)", "energy_meV_per_magnetic_atom": -46}, {"order": "parallel spins", "energy_meV_per_magnetic_atom": 0}]}, "ground_state": {"method": "r²SCAN+rVV10", "program": "dft", "energy_above_hull_meV_per_atom": 24}, "notes_on_the_results": {"notes": ["By their coarse meshes of k-points, the list's energies can be several meV off.", "Spins are opposed in all of the Mn–Pu pairs at 3.43 Å and in none of the Mn–Mn pairs at 4.13 Å. The pairs that S bridges at over 140° are Pu–S–Pu at 5.37 Å (147°), all parallel.", "This is the lowest state found from 11 collinear starts. The list's distances and energies, per Mn or Pu atom, are from rougher runs with fewer k-points, on the structure relaxed from parallel spins. With the two compared states relaxed and with the full k-points, this state lies 58 meV per Mn or Pu atom below parallel spins. The order that is lowest in the list ends 0.4 meV per Mn or Pu atom above this one. The list leaves out further states, from −47 up.", "A run with spin–orbit coupling can settle in several states, so it was started both afresh and from the saved density of a run without the coupling. The start from the density gives the values with the coupling, since it ended 16 meV per Pu atom below the fresh start, which had a gap of 0.27 eV. These starts can't rule out a still lower state. Each run that read the density was on the DFT code, and its time includes a repeat of the run that saved it."]}}